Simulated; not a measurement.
{"formula": "KAg2YCl6", "space_group": "R3", "property": "relaxed structure and formation energy", "method": {"name": "r²SCAN+rVV10", "program": "dft"}, "notes": ["A learned potential took the relaxation's first steps, and DFT finished it. No distortion of lower symmetry was looked for, except any that an order of spins or orbitals brings, so the crystal may be unstable against one.", "The hull is built from a list of measured and predicted phases of these elements, in the same method. Most of those were relaxed by a learned potential and then loosely by DFT, which in a few left the potential's cell as it was.", "In our tests the cohesive energies of 22 transition metals missed by 0.4 eV per atom on average, and a compound carries its elements' errors in proportion.", "A label such as Ag1 counts that element's sites, in the structure's order.", "The formation energy is relative to bcc K, fcc Ag, hcp Y (ferromagnetic in r²SCAN+rVV10, unlike the real metal; the moments lower that metal by about 40 meV per Y atom) and Cl₂ molecules.", "Our list of phases has no other structure of this formula, so none was compared.", "r²SCAN+rVV10 puts Cu's and Ag's filled d levels too high, so such a compound's gap is typically 1 to 2 eV too narrow, and can close."], "structure": {"cell": {"a": 6.957, "c": 19.044}, "sites": [["K", "3a", 0, 0, 0], ["Ag", "3a", 0, 0, 0.1921], ["Ag", "3a", 0, 0, 0.7091], ["Y", "3a", 0, 0, 0.5165], ["Cl", "9b", 0.0086, 0.3402, 0.1108], ["Cl", "9b", 0.0713, 0.7214, 0.2717]], "relaxed_in": "r²SCAN+rVV10", "before_relaxation": {"source": "a calculated one from the Alexandria database", "space_group": "R3", "cell": {"a": 7.107, "c": 19.41}, "sites": [["K", "3a", 0, 0, 0], ["Ag", "3a", 0, 0, 0.1971], ["Ag", "3a", 0, 0, 0.711], ["Y", "3a", 0, 0, 0.515], ["Cl", "9b", 0.0109, 0.3424, 0.1113], ["Cl", "9b", 0.0727, 0.7156, 0.2696]]}}, "values": {"formation_energy_eV_per_atom": -1.794, "energy_above_hull_meV_per_atom": 45, "cohesive_energy_eV_per_atom": 3.74, "band_gap_eV": 3.04, "gap_is_direct": false, "least_direct_gap_eV": 3.06, "density_g_per_cm3": 3.47, "volume_Å3_per_atom": 26.61, "magnetic_order": "none", "dimensions_of_bonding": 3, "is_polar": true, "nearest_neighbours_Å": {"Y–Cl": 2.65, "Ag–Cl": 2.69, "K–Cl": 3.0}, "neighbours": {"K": "6 Cl (3 at 3.00 and 3 at 3.15 Å) [KCl₆ octahedron, angles 80 to 106°]", "Ag1": "6 Cl (3 at 2.70 and 3 at 2.80 Å) [AgCl₆ octahedron, angles 81 to 96°]", "Ag2": "6 Cl (3 at 2.69 and 3 at 2.84 Å) [AgCl₆ octahedron, angles 77 to 99°]", "Y": "6 Cl at 2.65 Å [YCl₆ octahedron, angles 84 to 96°]", "Cl1": "1 Y at 2.65 Å, 2 Ag at 2.69 and 2.80 Å and 1 K at 3.15 Å", "Cl2": "1 Y at 2.65 Å, 2 Ag at 2.70 and 2.84 Å and 1 K at 3.00 Å"}, "shortest_distances_of_other_pairs_Å": {"K–Ag": 3.66, "Ag–Y": 3.67}, "lowest_mixture_of_other_formulas": [{"formula": "AgCl", "space_group": "Fm-3m", "share_of_atoms": 0.4, "formation_energy_eV_per_atom": -0.673, "structure_is_from": "the Materials Project"}, {"formula": "KY2Cl7", "space_group": "P2_1/c", "share_of_atoms": 0.333, "formation_energy_eV_per_atom": -2.654, "structure_is_from": "the Materials Project"}, {"formula": "K2YCl5", "space_group": "Pnma", "share_of_atoms": 0.267, "formation_energy_eV_per_atom": -2.572, "structure_is_from": "the Materials Project"}], "energy_above_that_mixture_meV_per_atom": 45}, "notes_on_the_results": {"notes": ["Through its 6 Cl, Ag1 shares edges with 3 Y, and corners with 6 Ag (Ag–Cl–Ag 127 to 148°). Through its 6 Cl, Ag2 shares a face with 1 Y, and corners with 6 Ag (Ag–Cl–Ag 127 to 148°) and 3 Y. Through its 6 Cl, Y shares a face with 1 Ag, edges with 3 Ag, and corners with 3 Ag. That count leaves out K.", "No moments survive from a start with parallel spins.", "The band gap is indirect, from the zone-boundary point k = (0, 0.5, 1) to Γ. The least direct gap lies at Γ. Here k is in the reciprocal axes of the conventional cell."], "on_the_method": {"known_error": "On compounds with a large volume per atom in our tests, it missed measured formation enthalpies by 0.06 eV per atom and volumes by 1.7% on average. Its competing phases and elements may have used any of our builds. Put on one zero, their energies agreed within 0.13 meV per atom in nine of ten, but about one magnetic run in fifty ended in another state."}}, "run_times": {"relaxation_and_ground_state": ["The learned potential PET-MAD, first guess at the structure, which DFT may not use (10 atoms): 17 s on 4 vCPUs (Intel Xeon).", "r²SCAN+rVV10 single point, 2 runs (10 atoms): 13 s (50 k-points, spin-polarised) and 25 s (162 k-points) on 4 vCPUs (Intel Xeon).", "r²SCAN+rVV10 relaxation (10 atoms, 50 k-points, 6 steps): 12 s on 16 vCPUs (Intel Xeon).", "r²SCAN+rVV10 single point with band energies, 2 runs (10 atoms, 50 k-points): 19 s (bands at 10 k-points) and 40 s (bands at 41 k-points) on 4 vCPUs (Intel Xeon).", "Together these used 11 vCPU-minutes."]}}